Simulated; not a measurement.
{"formula": "Hf5AuSb3", "space_group": "P6_3/mcm", "property": "Mössbauer parameters", "of": {"nucleus": "197Au"}, "method": {"name": "r²SCAN", "program": "dft", "known_error": "In our tests on ten salts, and no alloy, its splittings missed the measured ones by 0.4 mm/s on average, and by as much where they were small."}, "notes": ["The parameters are for atoms at rest. They are calculated with harder PAW data than usual. Velocities are for the γ ray of 77.3 keV.", "Spin–orbit coupling is left out, which can move the gradients at and beside Hf, Au and Sb. In our tests it moved some heavy elements' by next to nothing, and Bi's in Bi₂Se₃ by over half.", "The line was fitted to shifts from −1.47 to +2.45 mm/s, so one outside that range may be further off."], "caution": "Some of these results are doubtful; see the notes after them.", "values": {"sites": {"Au": {"isomer_shift_mm_per_s": null, "quadrupole_splitting_mm_per_s": null}}}, "structure": {"cell": {"a": 8.646, "c": 5.798}, "sites": [["Hf", "4d", "1/3", "2/3", 0], ["Hf", "6g", 0.277, 0, 0.25], ["Au", "2b", 0, 0, 0], ["Sb", "6g", 0.6167, 0, 0.25]], "relaxed_in": "r²SCAN", "starting_structure": "a guess, made by putting other elements into another crystal's structure, and relaxing or resizing it with learned potentials"}, "ground_state": {"method": "r²SCAN", "program": "dft", "energy_above_hull_meV_per_atom": 0, "magnetic_order": "none"}, "notes_on_the_results": {"notes": ["At Au the isomer shift comes out as +6.46 mm/s.", "At Au the quadrupole splitting comes out as 0.77 mm/s in size. That isn't given as a value, since a coarser mesh of k-points changes it by 0.30 mm/s.", "The isomer shift is against a source in Pt, from the density at the nucleus by a straight line that is fitted to the measured shifts of 12 sites. It misses those by nearly a fifth of their range, so the shift isn't given as a value."]}, "run_times": {"this_property": ["r²SCAN single point with electric field gradients, 2 runs (18 atoms, 800 eV cutoff): 71 s (324 k-points) and 1.9 min (704 k-points) on 16 vCPUs (Intel Xeon)."]}}